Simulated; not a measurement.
{"formula": "K6PuBr8", "space_group": "R-3", "property": "relaxed structure and formation energy", "method": {"name": "r²SCAN+rVV10", "program": "dft", "known_error": "On compounds of Pa to Cm in our tests, with or without rVV10, it missed over 50 measured formation enthalpies by 0.07 to 0.08 eV per atom and 147 volumes by 2.2% on average."}, "notes": ["A learned potential took the relaxation's first steps, and DFT finished it. No distortion of lower symmetry was looked for, except any that an order of spins or orbitals brings, so the crystal may be unstable against one.", "The values with spin–orbit coupling rest on a further run, with no atom moved and the spins started along c. All the others leave it out. With Pa to Cm we haven't tested the coupling's effect on the formation energy against measurement, and it can differ much between functionals and between programs.", "The hull is built from a list of measured and predicted phases of these elements, in the same method. Most of those were relaxed by a learned potential and then loosely by DFT, which in a few left the potential's cell as it was.", "In our tests the cohesive energies of Th to Cm missed by up to 1 eV per atom.", "The density takes Pu's mass number as 244.", "A label such as Br1 counts that element's sites, in the structure's order.", "The formation energy is relative to bcc K, distorted δ-Pu (not its usual form, antiferromagnetic in r²SCAN+rVV10, unlike the real metal) and solid Br₂.", "Our list of phases has no other structure of this formula, so none was compared.", "A partly filled 5f shell has several states in r²SCAN, and a calculation can end in one that is up to 0.1 eV per atom above the lowest, with another gap and another ranking of the magnetic orders. In our tests, r²SCAN put plutonium's dihalides, Pu₂Cl₅ and Pu₂Br₅ 50 to 150 meV per atom below mixtures of the metal and the trihalide. That is doubtful, since a study of the phase diagram of Pu and PuCl₃ found no lower chloride (Los Alamos report LADC-5728).", "The moments on plutonium are the spins alone, without the orbital moment, which opposes the spin and is usually as large or larger. The real moments on plutonium, and their order, may be quite different, or they may vanish. With five 5f electrons plutonium's real moment is about 1 μB at most, and with six it is zero, so a larger spin here doesn't mean a larger real moment.", "Plutonium has no stable isotope, so this crystal is radioactive.", "With spin–orbit coupling a gap in r²SCAN+rVV10 is usually too narrow, so it needn't be nearer the real one than the gap without.", "r²SCAN+rVV10 can choose the wrong magnetic order, or give one to a crystal that really has none."], "caution": "Some of these results are doubtful; see the notes after them.", "values": {"formation_energy_eV_per_atom": -1.904, "energy_above_hull_meV_per_atom": 43, "cohesive_energy_eV_per_atom": 3.31, "band_gap_eV": 0.25, "gap_is_direct": true, "least_direct_gap_eV": 0.25, "density_g_per_cm3": 3.58, "volume_Å3_per_atom": 34.58, "magnetic_order": "ferromagnetic", "kind_of_order_is_decided_in_this_method": false, "net_moment_μB_per_formula_unit": 6.0, "formation_energy_with_spin_orbit_eV_per_atom": -1.877, "band_gap_with_spin_orbit_eV": 0.0, "dimensions_of_bonding": 3, "is_polar": false, "nearest_neighbours_Å": {"Pu–Br": 3.0, "K–Br": 3.26}, "neighbours": {"K": "7 Br at 3.26 to 3.49 Å", "Pu": "6 Br at 3.00 Å [PuBr₆ octahedron]", "Br1": "6 K (3 at 3.28 and 3 at 3.39 Å)", "Br2": "1 Pu at 3.00 Å and 5 K at 3.26 to 3.49 Å"}, "shortest_distances_of_other_pairs_Å": {"K–K": 3.66}, "lowest_mixture_of_other_formulas": [{"formula": "KBr", "space_group": "Fm-3m", "share_of_atoms": 0.622, "formation_energy_eV_per_atom": -1.979, "structure_is_from": "the Materials Project"}, {"formula": "K2PuBr5", "space_group": "Pnma", "share_of_atoms": 0.356, "formation_energy_eV_per_atom": -2.012, "structure_is_by_analogy": true}, {"formula": "Pu", "share_of_atoms": 0.022}], "energy_above_that_mixture_meV_per_atom": 43}, "structure": {"cell": {"a": 9.647, "c": 19.312}, "sites": [["K", "18f", 0.0142, 0.4022, 0.9211], ["Pu", "3a", 0, 0, 0], ["Br", "6c", 0, 0, 0.3386], ["Br", "18f", 0.0091, 0.2606, 0.088]], "relaxed_in": "r²SCAN+rVV10", "before_relaxation": {"source": "a calculated one from the Alexandria database", "space_group": "R-3", "cell": {"a": 9.856, "c": 19.811}, "sites": [["K", "18f", 0.0182, 0.4041, 0.9202], ["Pu", "3a", 0, 0, 0], ["Br", "6c", 0, 0, 0.3378], ["Br", "18f", 0.0122, 0.2574, 0.0868]]}}, "notes_on_the_results": {"notes": ["The magnetic order is undecided, since the lowest states are too close to rank with confidence. The spins lie 8.5 Å or more apart and hardly couple, so they would be paramagnetic at all but the lowest temperatures.", "The gap depends on the order: in r²SCAN+rVV10 and on the same k-points, another state, with opposed spins and no net moment, has a gap that is 0.06 eV wider.", "The band gap is direct, at Γ. Both edges of the gap belong to the majority spin. The valence bands are as high at the zone-boundary point k = (0.5, 0, 0.5), to within 0.01 eV. r²SCAN puts the filled 5f levels of plutonium too high and the empty ones too low, so the real gap may be much wider than r²SCAN's, as it was by 1.5 to 2 eV in our tests of three dioxides. Here k is in the reciprocal axes of the conventional cell.", "With spin–orbit coupling it has no gap, as the valence and conduction bands, of both spins together, touch."]}, "run_times": {"relaxation_and_ground_state": ["The learned potential PET-OMat, first guess at the structure, which DFT may not use (15 atoms): 6 s on 4 vCPUs (AMD EPYC).", "r²SCAN+rVV10 single point, 2 runs (15 atoms, 3×3×3 k-mesh, spin-polarised): 63 s (light settings) and 2.0 min on 4 vCPUs (Intel Xeon).", "r²SCAN+rVV10 single point, 7 runs (spin-polarised): from 13 s (15 atoms, 32 k-points, light settings) to 7.3 min (30 atoms, 16 k-points, light settings) on 16 vCPUs (Intel Xeon), summing to 14 min.", "r²SCAN+rVV10 relaxation (15 atoms, 80 k-points, spin-polarised, 9 steps): 4.6 min on 16 vCPUs (Intel Xeon).", "r²SCAN+rVV10 single point with band energies, 3 runs (15 atoms, spin-polarised): from 66 s (3×3×3 k-mesh, bands at 13 k-points) to 99 s (80 k-points, bands at 41 k-points) on 16 vCPUs (Intel Xeon), summing to 4.2 min.", "r²SCAN+rVV10+SOC single point with band energies (15 atoms, 3×3×3 k-mesh, bands at 13 k-points): 2.6 min on 16 vCPUs (Intel Xeon).", "Together these used 7.0 vCPU-hours."]}}